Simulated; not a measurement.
{"formula": "La2O2(O2)", "space_group": "Immm", "property": "band gap under pressure", "method": {"name": "r²SCAN, from cells of slightly less and more volume with the shape and atoms relaxed, at 0 K", "program": "our DFT code", "known_error": "In our tests of r²SCAN on nine mostly stiff crystals without moments, the gap's dE/d ln V was on average 1.0 eV from the measured one and its dE/dP 7 meV per GPa, though a soft crystal's error per GPa can be many times that."}, "notes": ["The remaining notes are on the crystal's structure and ground state.", "The gap in r²SCAN is typically 20 to 30% too narrow, by our tests."], "caution": "Some of these results are doubtful; see the notes after them.", "structure": {"cell": {"a": 3.738, "b": 4.418, "c": 12.002}, "sites": [["La", "4i", 0, 0, 0.3513], ["O", "4g", 0, 0.331, 0], ["O", "4j", 0.5, 0, 0.2301]], "relaxed_in": "r²SCAN", "starting_structure": "a calculated one from the Alexandria database"}, "values": {"gap_slope_with_pressure_meV_per_GPa": -4.2, "gap_slope_with_log_volume_eV": 0.4, "least_direct_gap_slope_with_log_volume_eV": 0.4, "hydrostatic_bulk_modulus_GPa": 94.8}, "ground_state": {"method": "r²SCAN", "program": "our DFT code", "energy_above_hull_meV_per_atom": 78, "band_gap_eV": 3.4, "magnetic_order": "none"}, "repeats": [{"of": "a calculation under pressure", "report": ["This is VASP's calculation of the response to pressure, in r²SCAN, after the crystal was relaxed again.", "Under pressure: with 2% less and more volume (steps of 0.02 in ln V), and the shape and atoms relaxed, the pressure changes by +1.98 and −1.80 GPa, which is a bulk modulus of 94.6 GPa.", "The r²SCAN gap changes by −9 meV when squeezed and by +8 meV when stretched, so dE/d ln V is 0.42 eV and dE/dP is −4.4 meV per GPa.", "The gap stays direct, so the least direct gap has the same slope.", "To allow for noise, this repeat takes a kink 1.5 times as large as a first run would. It may leave a strained cell's shape less fully relaxed, and doesn't refine its search for the band edges."], "run_times": {"this_calculation": ["The learned potential PET-OMat, finite-difference Hessian to precondition DFT's relaxation, 4 runs (6 atoms): 10 s each on 4 vCPUs (AMD EPYC), summing to 40 s."]}}], "notes_on_the_results": {"notes": ["With 2% less and more volume (steps of 0.02 in ln V), and the shape and atoms relaxed, the pressure changes by +1.99 and −1.80 GPa, which is a bulk modulus of 94.8 GPa. Each 1% of volume changes a by 0.20%, b by 0.54% and c by 0.26%.", "The r²SCAN gap changes by −8 meV when squeezed and by +8 meV when stretched, so dE/d ln V is 0.40 eV and dE/dP is −4.2 meV per GPa.", "The gap stays direct, so the least direct gap has nearly the same slope.", "A slope of under 1 eV in the volume is within the method's error, so even its sign is unsure.", "The remaining notes are on the crystal's structure and ground state.", "The crystal lies 78 meV per atom above another structure of this formula, one built by analogy with a form of NdO₂, in space group C2/m."]}, "run_times": {"this_property": ["Our DFT code, r²SCAN relaxation in a fixed cell, 6 runs (6 atoms, 405 k-points): from 10 s (1 step) to 17 s (5 steps) on 4 vCPUs (AMD EPYC), summing to 88 s.", "Our DFT code, r²SCAN single point with band energies, 3 runs (6 atoms, 120 k-points, bands at 62 k-points): 6 to 7 s each on 4 vCPUs (AMD EPYC), summing to 19 s.", "Together these used 7.1 vCPU-minutes."]}}